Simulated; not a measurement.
{"formula": "Ba2CoRuO6", "space_group": "C2/m", "property": "surface energy and band edges", "of": {"face": "(1 1 0)", "terminations": ["Ba, with O at 0.14 Å and 2 O at 0.36 Å beneath it as cut", "Co, with Ba at 0.62 Å beneath it as cut"]}, "method": {"name": "r²SCAN+U (U = 2.3 eV on Co) on a slab", "program": "dft"}, "notes": ["The cut breaks 25.7 Ba–O (2.83 to 3.05 Å) and 5.5 Co–O (1.87 to 2.10 Å) bonds per nm², for the two new faces together.", "The slab's two sides differ, so its energy and stress are their means, and any pair of numbers is in the order of the terminations.", "With a U, the d or f electrons at a face may have several states, and no other was sought.", "The slab is bare and stoichiometric. A learned potential (PET-OMat) chose its cut.", "The remaining notes are on the crystal's structure and ground state.", "r²SCAN+U can choose the wrong magnetic order, or give one to a crystal that really has none.", "With a U, an order of the d orbitals can distort a crystal far more than it really does."], "caution": "Some of these results are doubtful; see the notes after them.", "structure": {"cell": {"a": 9.806, "b": 5.789, "c": 10.046, "beta": 110.58}, "sites": [["Ba", "4i", 0.1262, 0, 0.3892], ["Ba", "4i", 0.2915, 0, 0.8604], ["Co", "2a", 0, 0, 0], ["Co", "2d", 0, 0.5, 0.5], ["Ru", "4i", 0.4041, 0, 0.2301], ["O", "4i", 0.1944, 0, 0.1229], ["O", "4i", 0.3969, 0, 0.6305], ["O", "8j", 0.0536, 0.2588, 0.88], ["O", "8j", 0.1218, 0.2772, 0.6292]], "relaxed_in": "r²SCAN+U (U = 2.3 eV on Co)", "starting_structure": "a guess, made by putting other elements into another crystal's structure, and relaxing or resizing it with learned potentials", "slab": {"atoms": 200, "thickness_A": 24.5, "surface_cell": {"a": 10.05, "b": 11.39, "gamma": 107.6}}}, "values": {"mean_surface_energy_J_per_m2": null, "ionisation_energy_eV": null, "electron_affinity_eV": null}, "ground_state": {"method": "r²SCAN+U", "program": "dft", "energy_above_hull_meV_per_atom": 0, "magnetic_order": "antiferromagnetic", "kind_of_order_is_decided_in_this_method": false}, "notes_on_the_results": {"notes": ["As cut, the slab has an electric field inside, from a polar cut or from charge that passes between its sides, and it wasn't relaxed. Another termination of this face needn't have one. Such a field tilts a slab's levels, and makes its energy depend on its thickness. So its figures are unreliable, and none is given as a value.", "The remaining notes are on the crystal's structure and ground state.", "The crystal's relaxation began in space group R-3m with 20 atoms in the primitive cell, and didn't keep that symmetry.", "The magnetic order is undecided, since the states that were compared may fill their orbitals differently.", "Against the structure on which the magnetic orders were first compared, the lowest one's relaxation strains the crystal by up to 2.3% and shifts atoms by up to 0.18 Å.", "The crystal has moments on Ru, which has no U, and in our tests on such compounds the gap in r²SCAN+U was typically a third of HSE06's.", "The ground state leaves out spin–orbit coupling, which is strong on Ru, and can change or remove the moments, and with them the order and any gap."], "on_the_method": {"known_error": "None applies, since it gives no value."}}, "run_times": {"this_property": ["The learned potential PET-OMat, first guess at the structure, which DFT may not use (40 atoms): 10 s on 4 vCPUs (Intel Xeon).", "The learned potential PET-OMat, screening and relaxations of candidate slabs, 5 runs: from 8 s (at most 96 atoms) to 14 min (at most 200 atoms, 11 faces) on 16 vCPUs, summing to 22 min.", "r²SCAN+U single point, 11 runs (spin-polarised): from 27 s (40 atoms, 60 k-points) to 1.7 h (200 atoms, 9 k-points, cell with vacuum) on 16 vCPUs (Intel Xeon), summing to 2.7 h.", "r²SCAN+U single point, 3 runs (spin-polarised, cell with vacuum): from 9.7 min (120 atoms, 30 k-points) to 55 min (200 atoms, 30 k-points) on 32 vCPUs, summing to 81 min.", "r²SCAN+U relaxation in a fixed cell, 7 runs (spin-polarised): from 3.0 min (40 atoms, 60 k-points, 6 steps) to 52 min (120 atoms, 8 k-points, cell with vacuum, 12 steps) on 16 vCPUs (Intel Xeon), summing to 2.0 h.", "r²SCAN+U relaxation in a fixed cell, 2 runs (spin-polarised, cell with vacuum): 16 min (200 atoms, 6 k-points, 7 steps) and 20 min (120 atoms, 14 k-points, 8 steps) on 32 vCPUs (Intel Xeon).", "r²SCAN+U single point with band energies, 3 runs (spin-polarised): from 9 s (40 atoms, 18 k-points, bands at 1 k-point) to 41 min (200 atoms, 9 k-points, bands at 14 k-points, cell with vacuum) on 16 vCPUs, summing to 41 min.", "HSE06 single point with band energies (40 atoms, 18 k-points, bands at 3 k-points, spin-polarised): 1.7 min on 32 vCPUs (Intel Xeon).", "HSE06 single point, with its SCF unconverged (120 atoms, 4 k-points, spin-polarised, cell with vacuum): 43 min on 32 vCPUs (AMD EPYC).", "HSE06 single point (120 atoms, 4 k-points, spin-polarised, cell with vacuum): 3.9 h on 32 vCPUs (AMD EPYC).", "r²SCAN+U single point, with its SCF unconverged, 2 runs (120 atoms, 15 k-points, spin-polarised, cell with vacuum): 75 min to 3.3 h each on 32 vCPUs.", "r²SCAN+U single point, out of memory, 2 runs (spin-polarised, cell with vacuum): 7 s (120 atoms, 15 k-points) and 25 s (200 atoms, 30 k-points) on 32 vCPUs.", "Together these used 449 vCPU-hours.", "These runs were for 6 cuts of its faces together."]}}